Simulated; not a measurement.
{"formula": "TlNiO3", "space_group": "Pnma", "property": "orbital make-up of the electronic states", "method": {"name": "r²SCAN+U (U = 2.4 eV on Ni), with Löwdin's projections of the states", "program": "our DFT code", "known_error": "In our tests on eleven compounds of Cr to Ni, VASP's U, which acts on other orbitals than our DFT code's, gave the d states 1 to 9 points more of the valence edge, in one made the lowest empty state another band's, and moved the d states' centre up by up to 0.4 eV and the anion's p down by up to 0.6 in the five where those were compared, while another choice of orbitals often changes a share by 10 to 60% of itself."}, "notes": ["Our DFT code projects the states on free atoms' orbitals, made orthogonal by Löwdin's method, and our own script averages over energy, so counts and shares are approximate.", "A shell's centre is the mean energy of the middle 80% of its filled states, over all its element's atoms, and its marks are the means around their 10% and 90% points. Its count includes its share of the bonds, so a formally empty shell has one too.", "What a shell has below the lowest energy that is counted, as in the 2s bands of N, O and F, is left out, so its count can be short.", "Energies are from the Fermi level, and states are counted down to −12 eV, or −17 for Tl 6s. A shell may have gaps between its marks, so its centre is a mean and needn't be a level. Weight in a distant band can pull a mark far out, and the centre too.", "The U lowers the filled states of the shell that it acts on and raises the empty ones, so these figures depend on its size.", "Densities of states are of both spins, and are converged to about 5%, except beside narrow peaks and in dips. Those at the Fermi level are averaged over about 0.1 eV, so beside a steep edge they take in its tail.", "The rest of the states lies in shells that aren't named, such as most elements' outer s, or in no orbital, as between the atoms. Most metals' empty p shells aren't projected on, so their neighbours' counts and shares take in part of that weight.", "These states are calculated without spin–orbit coupling, which would split Tl 6p.", "The remaining notes are on the crystal's structure and ground state.", "The measured crystal that matches it was made under high pressure, and may be only metastable at normal pressure.", "r²SCAN+U can choose the wrong magnetic order, or give one to a crystal that really has none."], "caution": "The crystal's structure or ground state is in some doubt; see the notes after the results.", "structure": {"cell": {"a": 5.373, "b": 7.611, "c": 5.25}, "sites": [["Tl", "4c", 0.0494, 0.25, 0.4844], ["Ni", "4a", 0, 0, 0], ["O", "4c", 0.457, 0.25, 0.6043], ["O", "8d", 0.2055, 0.5568, 0.7031]], "relaxed_in": "r²SCAN+U (U = 2.4 eV on Ni)", "starting_structure": "a measured one from the Crystallography Open Database"}, "values": {"filled_shells": {"Tl 6s": {"electrons_per_atom": 0.8, "centre_eV": -5.64, "lower_mark_eV": -7.0, "upper_mark_eV": -3.0}, "Tl 6p": {"electrons_per_atom": 0.7, "centre_eV": -3.64, "lower_mark_eV": -6.2, "upper_mark_eV": -1.6}, "Ni 3d": {"electrons_per_atom": 8.1, "centre_eV": -3.64, "lower_mark_eV": -5.9, "upper_mark_eV": -1.5}, "O 2p": {"electrons_per_atom": 4.9, "centre_eV": -3.03, "lower_mark_eV": -6.2, "upper_mark_eV": -0.9}}, "states_at_the_fermi_level_per_eV_per_atom": 0.14, "mean_states_per_eV_per_atom_in_ranges_from_the_fermi_level": {"−1.5 to 0 eV": 0.68, "−0.3 to 0 eV": 0.17, "0 to 0.3 eV": 0.15, "0 to 1.5 eV": 0.14}, "shares_at_the_fermi_level_percent": {"O 2p": 69, "Ni 3d": 26, "Tl 6p": 1, "the rest": 4}, "states_at_the_fermi_level_per_eV_per_atom_of_its_element": {"Tl 6s": 0.003, "Tl 6p": 0.005, "Ni 3d": 0.18, "O 2p": 0.16}}, "ground_state": {"method": "r²SCAN+U", "program": "our DFT code", "energy_above_hull_meV_per_atom": 54, "magnetic_order": "ferromagnetic"}, "notes_on_the_results": {"notes": ["Within 1.5 eV of the Fermi level the density of states, per eV and atom and averaged over about 0.1 eV, is highest (1.41) at −0.95 eV. It stays above half of that from −2.48 to −0.78 eV, which reaches beyond those 1.5 eV. Within 1.5 eV of the Fermi level it is lowest (0.057) at the upper end of that range.", "The remaining notes are on the crystal's structure and ground state.", "Another structure of this formula, a measured one (COD 4002507) in space group P2_1/c, lies 5 meV per atom below the crystal.", "The electrons with a U may settle in several states, and this is the lowest that a search found in this cell.", "The crystal comes out as a metal with its U, which suits insulators: a U favours moments, and an order of charges or orbitals that would open a gap can be missed."]}, "run_times": {"this_property": ["Our DFT code, r²SCAN+U single point with density of states (20 atoms, 245 k-points, 1,404-point k-mesh for the density of states, spin-polarised): 1.8 min on 16 vCPUs (AMD EPYC)."]}}